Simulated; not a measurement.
{"formula": "SrCaSn", "space_group": "Pnma", "property": "point defect", "of": {"defect": "La on Ca's site"}, "method": {"name": "HSE06 supercell at one k-point, with the atoms held where r²SCAN left them after a search in PBEsol, and corrected for its size", "program": "VASP 6.6.1, with our DFT code for the band gap and the permittivities, and pydefect 0.10.1 for the correction"}, "notes": ["Charges from +1 to −1 were calculated, in a supercell of 48 atoms whose images lie 12.8 Å apart. There, at one mean-value k-point, away from Γ, VASP relaxed ten defect structures with PBEsol, and then, with r²SCAN, the best at each charge that the defect held. A relaxation stops, often at its first step in the second functional, once it is predicted to gain under 4 meV more in the first or 8 meV in the second, and that gain is counted. One that runs out of steps may have up to 50 meV left. The size correction (after Kumagai and Oba) uses a static permittivity of 22 to 23 by axis.", "Only the nearest neighbours are listed, so longer bonds may be left out.", "A shallow level's depth isn't the hybrid's own, since the model takes its mass and permittivity from the study in r²SCAN."], "caution": "Some of these results are doubtful; see the notes after them.", "values": {"host_band_gap_eV": 0.67, "stable_charges": [1, 0], "transition_levels": [{"charges": "+1/0", "above_valence_band_eV": 0.67, "below_conduction_band_eV": 0.0, "kind": "shallow donor"}]}, "structure": {"cell": {"a": 8.455, "b": 5.17, "c": 9.609}, "sites": [["Sr", "4c", 0.0211, 0.25, 0.1821], ["Ca", "4c", 0.1488, 0.25, 0.5714], ["Sn", "4c", 0.2652, 0.25, 0.8916]], "relaxed_in": "r²SCAN", "starting_structure": "a measured one from the Crystallography Open Database"}, "ground_state": {"method": "r²SCAN", "program": "our DFT code", "energy_above_hull_meV_per_atom": 0, "magnetic_order": "none"}, "notes_on_the_results": {"notes": ["VASP then ran HSE06 on two of the defect's structures and on the perfect cell, with the atoms held. Those are the states that were stable in r²SCAN or might become so, with any other spin that lay lowest in PBEsol but that neither of the two could hold, and the hybrid hasn't tested any other charge. The valence-band top is the perfect cell's highest level, moved by r²SCAN's step from its k-point to the true top, and the gap of 0.7 eV is HSE06's by our DFT code. These values leave out spin–orbit coupling, which narrows the ground state's gap by 0.04 eV.", "As the Fermi level rises through the gap, the defect's charge goes from +1 to 0. (+1/0) is shallow: no deeper state of its electron was found, and a hydrogen-like model with a calculated band mass of 0.27 free-electron masses binds it by under 0.01 eV. No negative state was found to be stable in the gap.", "Counting from the valence-band top, the study from r²SCAN's energies, in the same gap, has (+1/0) shallow, under 0.01 eV from the conduction-band bottom by a hydrogen-like model.", "At a charge of +1, it has 4 Sn at 3.20 to 3.23 Å, 3 Sr at 3.83 to 3.98 Å and 2 Ca at 3.94 Å, where Ca had 4 Sn at 3.19 to 3.26 Å, 3 Sr at 3.79 to 3.89 Å and 2 Ca at 3.86 Å.", "Where La has a partly filled d or f shell, its levels are less sure, since its structures and spins come from semilocal functionals, and a hybrid too can misplace such a shell. At a charge of −1 the extra electrons spread widely from each of the search's usual starting structures that settled in PBEsol, whose conduction band lies too low. So four distorted starting structures were relaxed again at a k-point where that band lies 0.21 eV higher. None gave a settled structure with those electrons localised in the gap. A DX centre isn't ruled out.", "The remaining notes are on the crystal's structure and ground state.", "At its size, the gap in r²SCAN is typically 20 to 40% too narrow, by our tests, and can be under half the real one."], "on_the_method": {"known_error": "Twenty donors' levels were 0.13 eV from measured ones on average, but the eight deeper than 0.1 eV were 0.3 off and the worst 1.2."}}, "run_times": {"this_property": ["Our DFT code, r²SCAN single point, 2 runs (12 atoms): 11 s (24 k-points) and 19 s (90 k-points) on 4 vCPUs (AMD EPYC).", "Our DFT code, HSE06 single point with band energies (12 atoms, 54 k-points, bands at 4 k-points): 2.5 min on 32 vCPUs (AMD EPYC).", "Our DFT code, r²SCAN single point with band energies (12 atoms, 54 k-points, bands at 4 k-points): 13 s on 4 vCPUs (AMD EPYC).", "Our DFT code, r²SCAN DFPT Γ-point phonons, permittivity and Born charges with their ground state (12 atoms, 90 k-points, further k-points of its own for the field's response): 2.3 min on 16 vCPUs (AMD EPYC).", "pydefect, finite-size charge corrections, 10 runs: 2 to 3 s each on 4 vCPUs (AMD EPYC), summing to 23 s.", "Its runs, timed or not, include those on the perfect crystal, and the semilocal search for the defect's structures."]}}